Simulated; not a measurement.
{"formula": "RbCaSbBr6", "space_group": "P312", "property": "band gap", "method": {"name": "HSE06, without phonons or spin–orbit coupling, but for the values that name the coupling", "program": "dft", "known_error": "In our tests on 31 oxides and halides of Zn, Cd, Ga, In, Ge, Sn or Sb, HSE06's gap was nearly always narrower than the measured one, by 0.55 eV on average."}, "notes": ["HSE06's band edges were sought on its k-mesh, at points where the ground state's bands lie at or near their edges, and where its own levels pointed to a narrower gap. So a place that symmetry doesn't fix is usually taken from those bands, and is only rough.", "The change that spin–orbit coupling makes to the gap is from HSE06 made self-consistent with it.", "Coordinates of k are in the reciprocal axes of the conventional cell."], "structure": {"cell": {"a": 7.388, "c": 7.132}, "sites": [["Rb", "1a", 0, 0, 0], ["Ca", "1d", "1/3", "2/3", 0.5], ["Sb", "1f", "2/3", "1/3", 0.5], ["Br", "6l", 0.3784, 0.007, 0.731]], "relaxed_in": "r²SCAN+rVV10", "starting_structure": "a calculated one from the Alexandria database"}, "values": {"band_gap_eV": 3.73, "gap_type": "direct", "valence_top_at": "near k = (0.33, 0.33, 0.24)", "conduction_bottom_at": "near k = (0.33, 0.33, 0.24)", "least_direct_gap_eV": 3.73, "band_gap_with_spin_orbit_eV": 3.44, "least_direct_gap_with_spin_orbit_eV": 3.44}, "ground_state": {"method": "r²SCAN+rVV10", "program": "dft", "energy_above_hull_meV_per_atom": 32, "band_gap_eV": 3.24, "band_gap_with_spin_orbit_eV": 2.96, "magnetic_order": "none"}, "run_times": {"this_property": ["HSE06 single point with band energies, 2 runs (9 atoms): 14 s (12 k-points, bands at 2 k-points) and 21 s (3×3×3 k-mesh, bands at 5 k-points) on 16 vCPUs (AMD EPYC).", "HSE06+SOC single point with band energies (9 atoms, 12 k-points, bands at 2 k-points): 78 s on 16 vCPUs (AMD EPYC).", "Together these used 30 vCPU-minutes."]}}